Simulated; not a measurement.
{"material": "amorphous Ga₀.₉La₀.₁O₁.₅ on 4H-SiC", "family": "amorphous insulators on GaN and silicon carbide", "design": {"channel": "4H-SiC", "host": "Ga", "guest": "La", "share": 0.1, "nitrogen": 0}, "what": "one periodic stack of amorphous Ga₀.₉La₀.₁O₁.₅ and 4H-SiC(0001), with two interfaces", "formula": "Ga40La4C120H24O78Si120", "method": "Quenched from the melt with the learned potential PET-MAD, and partly relaxed in r²SCAN with the channel's inner planes held. The barriers use this stack's line-up, HSE06 edges for the channel, and dielectric-dependent PBE0 edges for the vibrating glass. The channel is two mirrored halves, whose backs are capped with hydrogen and face each other across a gap.", "check_against_measurements": {"summary": "Barriers for holes were compared with 18 photoemission values from three groups, mostly of simple oxides on GaN. A change of insulator within one group's values was 0.63 eV off, against 1.03 eV for predicting no change, but among the metal oxides alone it was hardly better than predicting no change. Barriers for electrons failed the same check (1.6 eV off, no better than no change), and oxynitrides, the interface's own dipole and the other properties are unchecked.", "properties": {"barrier for holes": {"bar": "missed, with an error in a change of 0.63 eV, where 0.5 was allowed and predicting no change gives 1.03", "least_change_taken_as_resolved": "0.65 eV"}}, "failed": {"barrier for electrons": "an error in a change of 1.63 eV, against a bar of 0.50 and 1.60 for predicting no change"}}, "known_limit": "Against 12 measured cases on GaN and SiC, ten of this method's conduction edges were within about 0.8 eV, as often high as low. MgO's was about 3 eV too low, and that of an oxide of Al and Ti 1.5 eV too high. So a change in the barrier for electrons between insulators was no better than predicting none.", "caveats": ["By our own rule, a cell is partly crystallised if its cations' strongest Bragg peak is over half a perfect crystal's. Glassy ones have 0.15 to 0.4 of it, and some lie between.", "The hybrid's gaps of these glasses can miss those of real films by about 2 eV either way. Silica's is 9.9 eV against a measured 8.9 (Afanas'ev and Stesmans, 2000), and MgO's barriers on GaN are 2.3 eV for holes and 0.1 for electrons, against a measured 1.2 and 2.8 (Supardan and colleagues, 2019)."], "quench_ps": 13.8, "partly_crystallised": false, "strongest_bragg_peak_of_the_cations": 0.236, "barriers_ev": {"electrons": -0.757, "holes": 2.541}, "r2scan_gap_at_one_k_point_ev": 1.6, "largest_force_left_ev_angstrom": 0.083, "structure_from_learned_potential": {"lattice_angstrom": [[9.228, 5.328, 0.0], [-9.228, 5.328, 0.0], [0.0, 0.0, 44.801]], "sites_fractional": [["Si", 0.0041, 0.5097, 0.6111], ["Si", 0.1678, 0.841, 0.6099], ["Si", 0.996, 0.0046, 0.613], ["Si", 0.1693, 0.3423, 0.6134], ["Si", 0.334, 0.6754, 0.6094], ["Si", 0.3364, 0.1735, 0.6106], ["Si", 0.4994, 0.5032, 0.612], ["Si", 0.666, 0.8408, 0.6114], ["Si", 0.498, 0.0052, 0.6112], ["Si", 0.6692, 0.3399, 0.6121], ["Si", 0.8375, 0.6759, 0.6135], ["Si", 0.8346, 0.1719, 0.6118], ["C", 0.168, 0.6741, 0.5964], ["C", 0.3338, 0.0063, 0.5966], ["C", 0.1661, 0.1723, 0.5993], ["C", 0.3348, 0.5066, 0.5978], ["C", 0.5002, 0.8397, 0.5968], ["C", 0.5029, 0.3398, 0.5973], ["C", 0.6669, 0.6712, 0.599], ["C", 0.8333, 0.0051, 0.5973], ["C", 0.6671, 0.1718, 0.5982], ["C", 0.835, 0.5065, 0.5983], ["C", 0.001, 0.841, 0.5977], ["C", 0.0021, 0.3398, 0.5983], ["Si", 0.1666, 0.6677, 0.5548], ["Si", 0.3333, 0.001, 0.555], ["Si", 0.1659, 0.1674, 0.5563], ["Si", 0.3335, 0.5007, 0.5556], ["Si", 0.5002, 0.8345, 0.5551], ["Si", 0.5008, 0.3346, 0.5554], ["Si", 0.6668, 0.6672, 0.5562], ["Si", 0.8335, 0.0008, 0.5555], ["Si", 0.6668, 0.1676, 0.5558], ["Si", 0.8334, 0.5011, 0.5559], ["Si", 0.9998, 0.8347, 0.5557], ["Si", 0.0004, 0.3342, 0.5559], ["C", 0.1667, 0.5, 0.5416], ["C", 0.3333, 0.8333, 0.5416], ["C", 0.1667, 1.0, 0.5416], ["C", 0.3333, 0.3333, 0.5416], ["C", 0.5, 0.6667, 0.5416], ["C", 0.5, 0.1667, 0.5416], ["C", 0.6667, 0.5, 0.5416], ["C", 0.8333, 0.8333, 0.5416], ["C", 0.6667, 1.0, 0.5416], ["C", 0.8333, 0.3333, 0.5416], ["C", 0.0, 0.6667, 0.5416], ["C", 0.0, 0.1667, 0.5416], ["Si", 0.1667, 0.5, 0.4993], ["Si", 0.3333, 0.8333, 0.4993], ["Si", 0.1667, 1.0, 0.4993], ["Si", 0.3333, 0.3333, 0.4993], ["Si", 0.5, 0.6667, 0.4993], ["Si", 0.5, 0.1667, 0.4993], ["Si", 0.6667, 0.5, 0.4993], ["Si", 0.8333, 0.8333, 0.4993], ["Si", 0.6667, 1.0, 0.4993], ["Si", 0.8333, 0.3333, 0.4993], ["Si", 0.0, 0.6667, 0.4993], ["Si", 0.0, 0.1667, 0.4993], ["C", 0.1667, 0.6667, 0.4852], ["C", 0.3333, 0.0, 0.4852], ["C", 0.1667, 0.1667, 0.4852], ["C", 0.3333, 0.5, 0.4852], ["C", 0.5, 0.8333, 0.4852], ["C", 0.5, 0.3333, 0.4852], ["C", 0.6667, 0.6667, 0.4852], ["C", 0.8333, 0.0, 0.4852], ["C", 0.6667, 0.1667, 0.4852], ["C", 0.8333, 0.5, 0.4852], ["C", 0.0, 0.8333, 0.4852], ["C", 0.0, 0.3333, 0.4852], ["Si", 0.1667, 0.6667, 0.4431], ["Si", 0.3333, 0.0, 0.4431], ["Si", 0.1667, 0.1667, 0.4431], ["Si", 0.3333, 0.5, 0.4431], ["Si", 0.5, 0.8333, 0.4431], ["Si", 0.5, 0.3333, 0.4431], ["Si", 0.6667, 0.6667, 0.4431], ["Si", 0.8333, 0.0, 0.4431], ["Si", 0.6667, 0.1667, 0.4431], ["Si", 0.8333, 0.5, 0.4431], ["Si", 0.0, 0.8333, 0.4431], ["Si", 0.0, 0.3333, 0.4431], ["C", 1.0, 0.5, 0.4292], ["C", 0.1667, 0.8333, 0.4292], ["C", 0.0, 0.0, 0.4292], ["C", 0.1667, 0.3333, 0.4292], ["C", 0.3333, 0.6667, 0.4292], ["C", 0.3333, 0.1667, 0.4292], ["C", 0.5, 0.5, 0.4292], ["C", 0.6667, 0.8333, 0.4292], ["C", 0.5, 1.0, 0.4292], ["C", 0.6667, 0.3333, 0.4292], ["C", 0.8333, 0.6667, 0.4292], ["C", 0.8333, 0.1667, 0.4292], ["Si", 1.0, 0.5, 0.3869], ["Si", 0.1667, 0.8333, 0.3869], ["Si", 0.0, 0.0, 0.3869], ["Si", 0.1667, 0.3333, 0.3869], ["Si", 0.3333, 0.6667, 0.3869], ["Si", 0.3333, 0.1667, 0.3869], ["Si", 0.5, 0.5, 0.3869], ["Si", 0.6667, 0.8333, 0.3869], ["Si", 0.5, 1.0, 0.3869], ["Si", 0.6667, 0.3333, 0.3869], ["Si", 0.8333, 0.6667, 0.3869], ["Si", 0.8333, 0.1667, 0.3869], ["C", 0.1667, 0.6667, 0.3728], ["C", 0.3333, 0.0, 0.3728], ["C", 0.1667, 0.1667, 0.3728], ["C", 0.3333, 0.5, 0.3728], ["C", 0.5, 0.8333, 0.3728], ["C", 0.5, 0.3333, 0.3728], ["C", 0.6667, 0.6667, 0.3728], ["C", 0.8333, 0.0, 0.3728], ["C", 0.6667, 0.1667, 0.3728], ["C", 0.8333, 0.5, 0.3728], ["C", 0.0, 0.8333, 0.3728], ["C", 0.0, 0.3333, 0.3728], ["H", 0.1667, 0.6667, 0.3489], ["H", 0.3333, 0.0, 0.3489], ["H", 0.1667, 0.1667, 0.3489], ["H", 0.3333, 0.5, 0.3489], ["H", 0.5, 0.8333, 0.3489], ["H", 0.5, 0.3333, 0.3489], ["H", 0.6667, 0.6667, 0.3489], ["H", 0.8333, 0.0, 0.3489], ["H", 0.6667, 0.1667, 0.3489], ["H", 0.8333, 0.5, 0.3489], ["H", 0.0, 0.8333, 0.3489], ["H", 0.0, 0.3333, 0.3489], ["Si", 0.9946, 0.4928, 0.0017], ["Si", 0.1664, 0.8314, 0.0004], ["Si", 0.9991, 0.9992, 0.9983], ["Si", 0.1688, 0.3331, 0.9996], ["Si", 0.3299, 0.6648, 0.9989], ["Si", 0.3356, 0.1656, 0.9999], ["Si", 0.5029, 0.4974, 0.9998], ["Si", 0.6712, 0.8325, 0.9977], ["Si", 0.499, 0.9945, 0.0013], ["Si", 0.6646, 0.33, 0.0002], ["Si", 0.8335, 0.6637, 0.9992], ["Si", 0.8306, 0.1643, 1.0], ["C", 0.1637, 0.6635, 0.014], ["C", 0.3329, 0.9975, 0.0141], ["C", 0.1679, 0.1654, 0.013], ["C", 0.3351, 0.5005, 0.0132], ["C", 0.5003, 0.8285, 0.0132], ["C", 0.4994, 0.331, 0.0146], ["C", 0.6678, 0.6657, 0.0134], ["C", 0.8334, 0.9996, 0.0135], ["C", 0.6651, 0.1631, 0.0142], ["C", 0.8309, 0.4967, 0.0145], ["C", 0.0005, 0.8328, 0.0133], ["C", 0.9989, 0.3284, 0.0142], ["Si", 0.1662, 0.6663, 0.0563], ["Si", 0.3331, 0.9997, 0.0564], ["Si", 0.1668, 0.1664, 0.0556], ["Si", 0.3339, 0.5004, 0.0557], ["Si", 0.5003, 0.832, 0.0557], ["Si", 0.4998, 0.3331, 0.0563], ["Si", 0.6669, 0.6668, 0.0556], ["Si", 0.8333, 0.9998, 0.0557], ["Si", 0.6666, 0.166, 0.0563], ["Si", 0.8326, 0.4997, 0.0563], ["Si", 1.0, 0.8334, 0.0557], ["Si", 0.9996, 0.3319, 0.0563], ["C", 0.1667, 0.5, 0.0701], ["C", 0.3333, 0.8333, 0.0701], ["C", 0.1667, 1.0, 0.0701], ["C", 0.3333, 0.3333, 0.0701], ["C", 0.5, 0.6667, 0.0701], ["C", 0.5, 0.1667, 0.0701], ["C", 0.6667, 0.5, 0.0701], ["C", 0.8333, 0.8333, 0.0701], ["C", 0.6667, 1.0, 0.0701], ["C", 0.8333, 0.3333, 0.0701], ["C", 0.0, 0.6667, 0.0701], ["C", 0.0, 0.1667, 0.0701], ["Si", 0.1667, 0.5, 0.1124], ["Si", 0.3333, 0.8333, 0.1124], ["Si", 0.1667, 1.0, 0.1124], ["Si", 0.3333, 0.3333, 0.1124], ["Si", 0.5, 0.6667, 0.1124], ["Si", 0.5, 0.1667, 0.1124], ["Si", 0.6667, 0.5, 0.1124], ["Si", 0.8333, 0.8333, 0.1124], ["Si", 0.6667, 1.0, 0.1124], ["Si", 0.8333, 0.3333, 0.1124], ["Si", 0.0, 0.6667, 0.1124], ["Si", 0.0, 0.1667, 0.1124], ["C", 0.1667, 0.6667, 0.1265], ["C", 0.3333, 0.0, 0.1265], ["C", 0.1667, 0.1667, 0.1265], ["C", 0.3333, 0.5, 0.1265], ["C", 0.5, 0.8333, 0.1265], ["C", 0.5, 0.3333, 0.1265], ["C", 0.6667, 0.6667, 0.1265], ["C", 0.8333, 0.0, 0.1265], ["C", 0.6667, 0.1667, 0.1265], ["C", 0.8333, 0.5, 0.1265], ["C", 0.0, 0.8333, 0.1265], ["C", 0.0, 0.3333, 0.1265], ["Si", 0.1667, 0.6667, 0.1686], ["Si", 0.3333, 0.0, 0.1686], ["Si", 0.1667, 0.1667, 0.1686], ["Si", 0.3333, 0.5, 0.1686], ["Si", 0.5, 0.8333, 0.1686], ["Si", 0.5, 0.3333, 0.1686], ["Si", 0.6667, 0.6667, 0.1686], ["Si", 0.8333, 0.0, 0.1686], ["Si", 0.6667, 0.1667, 0.1686], ["Si", 0.8333, 0.5, 0.1686], ["Si", 0.0, 0.8333, 0.1686], ["Si", 0.0, 0.3333, 0.1686], ["C", 1.0, 0.5, 0.1825], ["C", 0.1667, 0.8333, 0.1825], ["C", 0.0, 0.0, 0.1825], ["C", 0.1667, 0.3333, 0.1825], ["C", 0.3333, 0.6667, 0.1825], ["C", 0.3333, 0.1667, 0.1825], ["C", 0.5, 0.5, 0.1825], ["C", 0.6667, 0.8333, 0.1825], ["C", 0.5, 1.0, 0.1825], ["C", 0.6667, 0.3333, 0.1825], ["C", 0.8333, 0.6667, 0.1825], ["C", 0.8333, 0.1667, 0.1825], ["Si", 1.0, 0.5, 0.2248], ["Si", 0.1667, 0.8333, 0.2248], ["Si", 0.0, 0.0, 0.2248], ["Si", 0.1667, 0.3333, 0.2248], ["Si", 0.3333, 0.6667, 0.2248], ["Si", 0.3333, 0.1667, 0.2248], ["Si", 0.5, 0.5, 0.2248], ["Si", 0.6667, 0.8333, 0.2248], ["Si", 0.5, 1.0, 0.2248], ["Si", 0.6667, 0.3333, 0.2248], ["Si", 0.8333, 0.6667, 0.2248], ["Si", 0.8333, 0.1667, 0.2248], ["C", 0.1667, 0.6667, 0.2389], ["C", 0.3333, 0.0, 0.2389], ["C", 0.1667, 0.1667, 0.2389], ["C", 0.3333, 0.5, 0.2389], ["C", 0.5, 0.8333, 0.2389], ["C", 0.5, 0.3333, 0.2389], ["C", 0.6667, 0.6667, 0.2389], ["C", 0.8333, 0.0, 0.2389], ["C", 0.6667, 0.1667, 0.2389], ["C", 0.8333, 0.5, 0.2389], ["C", 0.0, 0.8333, 0.2389], ["C", 0.0, 0.3333, 0.2389], ["H", 0.1667, 0.6667, 0.2628], ["H", 0.3333, 0.0, 0.2628], ["H", 0.1667, 0.1667, 0.2628], ["H", 0.3333, 0.5, 0.2628], ["H", 0.5, 0.8333, 0.2628], ["H", 0.5, 0.3333, 0.2628], ["H", 0.6667, 0.6667, 0.2628], ["H", 0.8333, 0.0, 0.2628], ["H", 0.6667, 0.1667, 0.2628], ["H", 0.8333, 0.5, 0.2628], ["H", 0.0, 0.8333, 0.2628], ["H", 0.0, 0.3333, 0.2628], ["Ga", 0.3588, 0.3364, 0.8183], ["O", 0.3629, 0.4154, 0.8546], ["O", 0.8945, 0.1831, 0.7054], ["Ga", 0.9762, 0.8434, 0.6759], ["Ga", 0.6488, 0.6788, 0.7064], ["Ga", 0.6854, 0.568, 0.8031], ["La", 0.3916, 0.5409, 0.9252], ["O", 0.1718, 0.538, 0.6951], ["O", 0.0915, 0.822, 0.8027], ["O", 0.4757, 0.6646, 0.6917], ["Ga", 0.0889, 0.2499, 0.7747], ["O", 0.5258, 0.1284, 0.9194], ["O", 0.4538, 0.7261, 0.8518], ["O", 0.6181, 0.912, 0.8054], ["La", 0.8741, 0.3643, 0.6854], ["O", 0.1836, 0.8315, 0.9628], ["O", 0.2541, 0.9583, 0.9035], ["Ga", 0.8564, 0.9614, 0.9339], ["O", 0.6489, 0.9839, 0.6944], ["O", 0.9837, 0.1646, 0.9144], ["Ga", 0.7239, 0.0876, 0.7295], ["Ga", 0.24, 0.0017, 0.7886], ["O", 0.9727, 0.9959, 0.6498], ["Ga", 0.972, 0.8891, 0.8192], ["O", 0.6591, 0.3205, 0.9643], ["O", 0.0139, 0.6984, 0.6956], ["Ga", 0.8263, 0.6372, 0.9242], ["Ga", 0.5374, 0.3415, 0.9386], ["O", 0.685, 0.8436, 0.9615], ["O", 0.9961, 0.0012, 0.9624], ["Ga", 0.4971, 0.1396, 0.8248], ["O", 0.2021, 0.729, 0.7479], ["O", 0.0542, 0.033, 0.7894], ["Ga", 0.6127, 0.8423, 0.7674], ["O", 0.4771, 0.9932, 0.6476], ["Ga", 0.4313, 0.0777, 0.8836], ["O", 0.7027, 0.2588, 0.7376], ["O", 0.8221, 0.8501, 0.6974], ["O", 0.573, 0.6727, 0.7475], ["O", 0.4469, 0.1999, 0.6995], ["O", 0.4071, 0.3317, 0.7426], ["Ga", 0.5404, 0.4338, 0.8778], ["Ga", 0.3203, 0.5221, 0.6697], ["O", 0.4747, 0.233, 0.8596], ["O", 0.2255, 0.4444, 0.7558], ["O", 0.9629, 0.4967, 0.7414], ["O", 0.0702, 0.6953, 0.8597], ["Ga", 0.1587, 0.545, 0.7361], ["O", 0.485, 0.5117, 0.7981], ["O", 0.6716, 0.4795, 0.84], ["O", 0.6946, 0.2324, 0.8135], ["O", 0.8517, 0.6924, 0.6491], ["O", 0.8395, 0.6621, 0.9637], ["Ga", 0.4302, 0.8473, 0.825], ["Ga", 0.3288, 0.0207, 0.6716], ["O", 0.3748, 0.1906, 0.8027], ["Ga", 0.5907, 0.3541, 0.7357], ["O", 0.5055, 0.4837, 0.9634], ["O", 0.5739, 0.6215, 0.8903], ["O", 0.7792, 0.759, 0.8147], ["Ga", 0.5229, 0.3524, 0.6704], ["Ga", 0.4179, 0.494, 0.7594], ["La", 0.0731, 0.2166, 0.8663], ["O", 0.6372, 0.4923, 0.7031], ["O", 0.8663, 0.0766, 0.8392], ["Ga", 0.0143, 0.6978, 0.737], ["O", 0.1715, 0.3446, 0.9633], ["Ga", 0.064, 0.8397, 0.8864], ["O", 0.8857, 0.8235, 0.9071], ["Ga", 0.4997, 0.8483, 0.6722], ["Ga", 0.1307, 0.6407, 0.9446], ["O", 0.3584, 0.1798, 0.6468], ["Ga", 0.0327, 0.5281, 0.8835], ["Ga", 0.7911, 0.3997, 0.8402], ["O", 0.3313, 0.6845, 0.6471], ["O", 0.0165, 0.6649, 0.9139], ["Ga", 0.1589, 0.6903, 0.6727], ["O", 0.1807, 0.3177, 0.8105], ["O", 0.1243, 0.4913, 0.9172], ["O", 0.6703, 0.3448, 0.6492], ["O", 0.7013, 0.4596, 0.7709], ["O", 0.4908, 0.9852, 0.9642], ["O", 0.3105, 0.6636, 0.9621], ["O", 0.9218, 0.502, 0.8083], ["Ga", 0.8328, 0.3806, 0.7729], ["O", 0.1825, 0.362, 0.6497], ["O", 0.5357, 0.9444, 0.748], ["Ga", 0.7774, 0.1096, 0.809], ["O", 0.9918, 0.4798, 0.9651], ["O", 0.8581, 0.37, 0.874], ["O", 0.3376, 0.861, 0.6936], ["O", 0.4807, 0.4834, 0.6493], ["O", 0.6582, 0.8581, 0.6474], ["O", 0.8254, 0.1728, 0.9618], ["Ga", 0.3581, 0.9012, 0.7354], ["Ga", 0.0948, 0.6656, 0.8195], ["O", 0.7923, 0.9797, 0.7537], ["O", 0.3498, 0.162, 0.9631], ["O", 0.8394, 0.1739, 0.648], ["O", 0.9045, 0.2417, 0.7792], ["O", 0.6854, 0.4643, 0.9098], ["O", 0.1313, 0.4618, 0.859], ["O", 0.9143, 0.7777, 0.7498], ["O", 0.2644, 0.6643, 0.8114], ["O", 0.2834, 0.0162, 0.748], ["O", 0.101, 0.1508, 0.7394], ["Ga", 0.0135, 0.3112, 0.9407], ["O", 0.1631, 0.0018, 0.6928], ["Ga", 0.303, 0.5501, 0.8401], ["Ga", 0.3352, 0.0037, 0.9431], ["Ga", 0.8233, 0.0198, 0.6746], ["O", 0.0448, 0.9577, 0.8569], ["O", 0.1745, 0.8459, 0.647], ["La", 0.6948, 0.8364, 0.8665], ["Ga", 0.2634, 0.1472, 0.7228], ["Ga", 0.9563, 0.9631, 0.7508], ["O", 0.7032, 0.9705, 0.9114], ["Ga", 0.6492, 0.0677, 0.9371], ["O", 0.0215, 0.5301, 0.6473], ["O", 0.4044, 0.3334, 0.9104], ["O", 0.4946, 0.0, 0.8543], ["O", 0.3905, 0.9681, 0.8015]]}, "structure_after_r2scan": {"lattice_angstrom": [[9.228, 5.328, 0.0], [-9.228, 5.328, 0.0], [0.0, 0.0, 44.801]], "sites_fractional": [["Si", 0.0042, 0.5059, 0.6109], ["Si", 0.1678, 0.8371, 0.6097], ["Si", 0.9964, 0.0013, 0.6128], ["Si", 0.1695, 0.3385, 0.6132], ["Si", 0.3346, 0.6719, 0.6092], ["Si", 0.3365, 0.17, 0.6105], ["Si", 0.4999, 0.4996, 0.6117], ["Si", 0.6669, 0.8373, 0.6111], ["Si", 0.4987, 0.002, 0.6109], ["Si", 0.6701, 0.3366, 0.6118], ["Si", 0.8373, 0.6722, 0.6134], ["Si", 0.8353, 0.1689, 0.6112], ["C", 0.1685, 0.671, 0.5965], ["C", 0.3339, 0.003, 0.5966], ["C", 0.1666, 0.1691, 0.5993], ["C", 0.3353, 0.5036, 0.5978], ["C", 0.5009, 0.8368, 0.5968], ["C", 0.5031, 0.3365, 0.5973], ["C", 0.6673, 0.6682, 0.599], ["C", 0.8339, 0.0024, 0.5972], ["C", 0.6675, 0.1688, 0.5981], ["C", 0.8354, 0.5038, 0.5983], ["C", 0.0012, 0.8377, 0.5978], ["C", 0.0025, 0.3369, 0.5981], ["Si", 0.1667, 0.6672, 0.5548], ["Si", 0.3333, 0.0005, 0.555], ["Si", 0.166, 0.1668, 0.5562], ["Si", 0.3337, 0.5004, 0.5555], ["Si", 0.5003, 0.834, 0.555], ["Si", 0.501, 0.3341, 0.5554], ["Si", 0.6668, 0.6665, 0.5561], ["Si", 0.8336, 0.0003, 0.5554], ["Si", 0.6667, 0.167, 0.5557], ["Si", 0.8334, 0.5006, 0.5559], ["Si", 0.9999, 0.8342, 0.5557], ["Si", 0.0005, 0.3338, 0.5558], ["C", 0.1667, 0.5, 0.5416], ["C", 0.3333, 0.8333, 0.5416], ["C", 0.1667, 1.0, 0.5416], ["C", 0.3333, 0.3333, 0.5416], ["C", 0.5, 0.6667, 0.5416], ["C", 0.5, 0.1667, 0.5416], ["C", 0.6667, 0.5, 0.5416], ["C", 0.8333, 0.8333, 0.5416], ["C", 0.6667, 1.0, 0.5416], ["C", 0.8333, 0.3333, 0.5416], ["C", 0.0, 0.6667, 0.5416], ["C", 0.0, 0.1667, 0.5416], ["Si", 0.1667, 0.5, 0.4993], ["Si", 0.3333, 0.8333, 0.4993], ["Si", 0.1667, 1.0, 0.4993], ["Si", 0.3333, 0.3333, 0.4993], ["Si", 0.5, 0.6667, 0.4993], ["Si", 0.5, 0.1667, 0.4993], ["Si", 0.6667, 0.5, 0.4993], ["Si", 0.8333, 0.8333, 0.4993], ["Si", 0.6667, 1.0, 0.4993], ["Si", 0.8333, 0.3333, 0.4993], ["Si", 0.0, 0.6667, 0.4993], ["Si", 0.0, 0.1667, 0.4993], ["C", 0.1667, 0.6667, 0.4852], ["C", 0.3333, 0.0, 0.4852], ["C", 0.1667, 0.1667, 0.4852], ["C", 0.3333, 0.5, 0.4852], ["C", 0.5, 0.8333, 0.4852], ["C", 0.5, 0.3333, 0.4852], ["C", 0.6667, 0.6667, 0.4852], ["C", 0.8333, 0.0, 0.4852], ["C", 0.6667, 0.1667, 0.4852], ["C", 0.8333, 0.5, 0.4852], ["C", 0.0, 0.8333, 0.4852], ["C", 0.0, 0.3333, 0.4852], ["Si", 0.1667, 0.6667, 0.4431], ["Si", 0.3333, 0.0, 0.4431], ["Si", 0.1667, 0.1667, 0.4431], ["Si", 0.3333, 0.5, 0.4431], ["Si", 0.5, 0.8333, 0.4431], ["Si", 0.5, 0.3333, 0.4431], ["Si", 0.6667, 0.6667, 0.4431], ["Si", 0.8333, 0.0, 0.4431], ["Si", 0.6667, 0.1667, 0.4431], ["Si", 0.8333, 0.5, 0.4431], ["Si", 0.0, 0.8333, 0.4431], ["Si", 0.0, 0.3333, 0.4431], ["C", 1.0, 0.5, 0.4292], ["C", 0.1667, 0.8333, 0.4292], ["C", 0.0, 0.0, 0.4292], ["C", 0.1667, 0.3333, 0.4292], ["C", 0.3333, 0.6667, 0.4292], ["C", 0.3333, 0.1667, 0.4292], ["C", 0.5, 0.5, 0.4292], ["C", 0.6667, 0.8333, 0.4292], ["C", 0.5, 1.0, 0.4292], ["C", 0.6667, 0.3333, 0.4292], ["C", 0.8333, 0.6667, 0.4292], ["C", 0.8333, 0.1667, 0.4292], ["Si", 1.0, 0.5, 0.3869], ["Si", 0.1667, 0.8333, 0.3869], ["Si", 0.0, 0.0, 0.3869], ["Si", 0.1667, 0.3333, 0.3869], ["Si", 0.3333, 0.6667, 0.3869], ["Si", 0.3333, 0.1667, 0.3869], ["Si", 0.5, 0.5, 0.3869], ["Si", 0.6667, 0.8333, 0.3869], ["Si", 0.5, 1.0, 0.3869], ["Si", 0.6667, 0.3333, 0.3869], ["Si", 0.8333, 0.6667, 0.3869], ["Si", 0.8333, 0.1667, 0.3869], ["C", 0.1667, 0.6667, 0.3728], ["C", 0.3333, 0.0, 0.3728], ["C", 0.1667, 0.1667, 0.3728], ["C", 0.3333, 0.5, 0.3728], ["C", 0.5, 0.8333, 0.3728], ["C", 0.5, 0.3333, 0.3728], ["C", 0.6667, 0.6667, 0.3728], ["C", 0.8333, 0.0, 0.3728], ["C", 0.6667, 0.1667, 0.3728], ["C", 0.8333, 0.5, 0.3728], ["C", 0.0, 0.8333, 0.3728], ["C", 0.0, 0.3333, 0.3728], ["H", 0.1667, 0.6667, 0.3489], ["H", 0.3333, 0.0, 0.3489], ["H", 0.1667, 0.1667, 0.3489], ["H", 0.3333, 0.5, 0.3489], ["H", 0.5, 0.8333, 0.3489], ["H", 0.5, 0.3333, 0.3489], ["H", 0.6667, 0.6667, 0.3489], ["H", 0.8333, 0.0, 0.3489], ["H", 0.6667, 0.1667, 0.3489], ["H", 0.8333, 0.5, 0.3489], ["H", 0.0, 0.8333, 0.3489], ["H", 0.0, 0.3333, 0.3489], ["Si", 0.9929, 0.4926, 0.0025], ["Si", 0.1665, 0.8302, 0.0004], ["Si", 0.9968, 0.9959, 0.9988], ["Si", 0.1667, 0.3303, 0.0002], ["Si", 0.3295, 0.6626, 0.9991], ["Si", 0.3347, 0.1622, 0.9995], ["Si", 0.5007, 0.4958, 0.9996], ["Si", 0.664, 0.8331, 0.999], ["Si", 0.497, 0.993, 0.003], ["Si", 0.6642, 0.3284, 0.0005], ["Si", 0.8319, 0.6628, 0.9994], ["Si", 0.8303, 0.1624, 0.0003], ["C", 0.1635, 0.6623, 0.0141], ["C", 0.3309, 0.996, 0.0147], ["C", 0.1666, 0.1628, 0.0129], ["C", 0.3338, 0.4981, 0.0132], ["C", 0.4961, 0.8262, 0.0147], ["C", 0.4982, 0.3296, 0.0142], ["C", 0.6658, 0.6656, 0.0128], ["C", 0.8321, 0.9975, 0.0138], ["C", 0.6653, 0.1624, 0.0145], ["C", 0.8292, 0.4962, 0.0148], ["C", 0.9996, 0.8307, 0.0132], ["C", 0.9979, 0.3277, 0.0144], ["Si", 0.1664, 0.6663, 0.0563], ["Si", 0.3323, 0.9994, 0.0565], ["Si", 0.1668, 0.1659, 0.0556], ["Si", 0.3338, 0.5001, 0.0558], ["Si", 0.4992, 0.8312, 0.0564], ["Si", 0.4995, 0.3327, 0.0561], ["Si", 0.6664, 0.6667, 0.0555], ["Si", 0.8332, 0.9996, 0.0559], ["Si", 0.6669, 0.1661, 0.0565], ["Si", 0.8321, 0.4995, 0.0564], ["Si", 1.0, 0.8329, 0.0557], ["Si", 0.9993, 0.3316, 0.0564], ["C", 0.1667, 0.5, 0.0701], ["C", 0.3333, 0.8333, 0.0701], ["C", 0.1667, 1.0, 0.0701], ["C", 0.3333, 0.3333, 0.0701], ["C", 0.5, 0.6667, 0.0701], ["C", 0.5, 0.1667, 0.0701], ["C", 0.6667, 0.5, 0.0701], ["C", 0.8333, 0.8333, 0.0701], ["C", 0.6667, 1.0, 0.0701], ["C", 0.8333, 0.3333, 0.0701], ["C", 0.0, 0.6667, 0.0701], ["C", 0.0, 0.1667, 0.0701], ["Si", 0.1667, 0.5, 0.1124], ["Si", 0.3333, 0.8333, 0.1124], ["Si", 0.1667, 1.0, 0.1124], ["Si", 0.3333, 0.3333, 0.1124], ["Si", 0.5, 0.6667, 0.1124], ["Si", 0.5, 0.1667, 0.1124], ["Si", 0.6667, 0.5, 0.1124], ["Si", 0.8333, 0.8333, 0.1124], ["Si", 0.6667, 1.0, 0.1124], ["Si", 0.8333, 0.3333, 0.1124], ["Si", 0.0, 0.6667, 0.1124], ["Si", 0.0, 0.1667, 0.1124], ["C", 0.1667, 0.6667, 0.1265], ["C", 0.3333, 0.0, 0.1265], ["C", 0.1667, 0.1667, 0.1265], ["C", 0.3333, 0.5, 0.1265], ["C", 0.5, 0.8333, 0.1265], ["C", 0.5, 0.3333, 0.1265], ["C", 0.6667, 0.6667, 0.1265], ["C", 0.8333, 0.0, 0.1265], ["C", 0.6667, 0.1667, 0.1265], ["C", 0.8333, 0.5, 0.1265], ["C", 0.0, 0.8333, 0.1265], ["C", 0.0, 0.3333, 0.1265], ["Si", 0.1667, 0.6667, 0.1686], ["Si", 0.3333, 0.0, 0.1686], ["Si", 0.1667, 0.1667, 0.1686], ["Si", 0.3333, 0.5, 0.1686], ["Si", 0.5, 0.8333, 0.1686], ["Si", 0.5, 0.3333, 0.1686], ["Si", 0.6667, 0.6667, 0.1686], ["Si", 0.8333, 0.0, 0.1686], ["Si", 0.6667, 0.1667, 0.1686], ["Si", 0.8333, 0.5, 0.1686], ["Si", 0.0, 0.8333, 0.1686], ["Si", 0.0, 0.3333, 0.1686], ["C", 1.0, 0.5, 0.1825], ["C", 0.1667, 0.8333, 0.1825], ["C", 0.0, 0.0, 0.1825], ["C", 0.1667, 0.3333, 0.1825], ["C", 0.3333, 0.6667, 0.1825], ["C", 0.3333, 0.1667, 0.1825], ["C", 0.5, 0.5, 0.1825], ["C", 0.6667, 0.8333, 0.1825], ["C", 0.5, 1.0, 0.1825], ["C", 0.6667, 0.3333, 0.1825], ["C", 0.8333, 0.6667, 0.1825], ["C", 0.8333, 0.1667, 0.1825], ["Si", 1.0, 0.5, 0.2248], ["Si", 0.1667, 0.8333, 0.2248], ["Si", 0.0, 0.0, 0.2248], ["Si", 0.1667, 0.3333, 0.2248], ["Si", 0.3333, 0.6667, 0.2248], ["Si", 0.3333, 0.1667, 0.2248], ["Si", 0.5, 0.5, 0.2248], ["Si", 0.6667, 0.8333, 0.2248], ["Si", 0.5, 1.0, 0.2248], ["Si", 0.6667, 0.3333, 0.2248], ["Si", 0.8333, 0.6667, 0.2248], ["Si", 0.8333, 0.1667, 0.2248], ["C", 0.1667, 0.6667, 0.2389], ["C", 0.3333, 0.0, 0.2389], ["C", 0.1667, 0.1667, 0.2389], ["C", 0.3333, 0.5, 0.2389], ["C", 0.5, 0.8333, 0.2389], ["C", 0.5, 0.3333, 0.2389], ["C", 0.6667, 0.6667, 0.2389], ["C", 0.8333, 0.0, 0.2389], ["C", 0.6667, 0.1667, 0.2389], ["C", 0.8333, 0.5, 0.2389], ["C", 0.0, 0.8333, 0.2389], ["C", 0.0, 0.3333, 0.2389], ["H", 0.1667, 0.6667, 0.2628], ["H", 0.3333, 0.0, 0.2628], ["H", 0.1667, 0.1667, 0.2628], ["H", 0.3333, 0.5, 0.2628], ["H", 0.5, 0.8333, 0.2628], ["H", 0.5, 0.3333, 0.2628], ["H", 0.6667, 0.6667, 0.2628], ["H", 0.8333, 0.0, 0.2628], ["H", 0.6667, 0.1667, 0.2628], ["H", 0.8333, 0.5, 0.2628], ["H", 0.0, 0.8333, 0.2628], ["H", 0.0, 0.3333, 0.2628], ["Ga", 0.342, 0.3157, 0.8167], ["O", 0.3692, 0.3986, 0.853], ["O", 0.8997, 0.1746, 0.7048], ["Ga", 0.9806, 0.8343, 0.675], ["Ga", 0.6525, 0.6669, 0.7051], ["Ga", 0.6818, 0.5483, 0.8018], ["La", 0.3598, 0.5001, 0.9234], ["O", 0.178, 0.5293, 0.6947], ["O", 0.0951, 0.8036, 0.8019], ["O", 0.4824, 0.6591, 0.691], ["Ga", 0.0795, 0.2212, 0.7727], ["O", 0.5229, 0.0624, 0.9181], ["O", 0.4896, 0.7344, 0.8479], ["O", 0.6185, 0.9006, 0.8014], ["La", 0.8751, 0.3532, 0.6843], ["O", 0.1856, 0.828, 0.9627], ["O", 0.2536, 0.9601, 0.9022], ["Ga", 0.9009, 0.9778, 0.9285], ["O", 0.6549, 0.9806, 0.6927], ["O", 0.0111, 0.1728, 0.9136], ["Ga", 0.7271, 0.0755, 0.7285], ["Ga", 0.2395, 0.982, 0.787], ["O", 0.973, 0.9888, 0.6497], ["Ga", 0.9682, 0.8667, 0.8154], ["O", 0.6616, 0.3201, 0.9645], ["O", 0.0186, 0.6884, 0.6952], ["Ga", 0.8424, 0.6352, 0.9248], ["Ga", 0.5507, 0.3562, 0.9402], ["O", 0.6608, 0.8531, 0.963], ["O", 0.9939, 0.9932, 0.9627], ["Ga", 0.4931, 0.1226, 0.824], ["O", 0.2055, 0.7118, 0.748], ["O", 0.0492, 0.0102, 0.7859], ["Ga", 0.6151, 0.8251, 0.7648], ["O", 0.4788, 0.9872, 0.6475], ["Ga", 0.4377, 0.0649, 0.8837], ["O", 0.703, 0.2439, 0.7366], ["O", 0.8304, 0.841, 0.6986], ["O", 0.5715, 0.6526, 0.7463], ["O", 0.4495, 0.1891, 0.699], ["O", 0.4045, 0.3091, 0.7434], ["Ga", 0.5485, 0.4207, 0.8777], ["Ga", 0.3245, 0.5159, 0.669], ["O", 0.5112, 0.2313, 0.861], ["O", 0.223, 0.423, 0.7554], ["O", 0.9651, 0.4804, 0.7402], ["O", 0.0727, 0.6824, 0.8585], ["Ga", 0.1606, 0.5276, 0.7355], ["O", 0.4794, 0.4863, 0.7969], ["O", 0.6914, 0.4802, 0.8399], ["O", 0.6913, 0.2171, 0.8128], ["O", 0.8504, 0.6858, 0.6492], ["O", 0.8331, 0.6602, 0.9636], ["Ga", 0.4352, 0.8363, 0.8215], ["Ga", 0.3314, 0.0106, 0.6707], ["O", 0.3545, 0.1602, 0.8068], ["Ga", 0.5886, 0.3356, 0.7344], ["O", 0.5, 0.4822, 0.9628], ["O", 0.5606, 0.6, 0.8898], ["O", 0.7746, 0.7413, 0.8108], ["Ga", 0.521, 0.3415, 0.6694], ["Ga", 0.416, 0.475, 0.7581], ["La", 0.0475, 0.224, 0.863], ["O", 0.6319, 0.4778, 0.7028], ["O", 0.8476, 0.0615, 0.839], ["Ga", 0.0183, 0.6815, 0.7362], ["O", 0.1649, 0.3364, 0.9637], ["Ga", 0.0735, 0.8353, 0.8839], ["O", 0.9045, 0.8197, 0.9066], ["Ga", 0.5035, 0.8416, 0.6716], ["Ga", 0.1332, 0.6361, 0.9462], ["O", 0.3594, 0.1732, 0.6469], ["Ga", 0.0469, 0.5282, 0.8842], ["Ga", 0.7942, 0.3834, 0.8388], ["O", 0.333, 0.6785, 0.6471], ["O", 0.0285, 0.6617, 0.9133], ["Ga", 0.1632, 0.6813, 0.672], ["O", 0.1604, 0.2863, 0.8097], ["O", 0.1082, 0.4745, 0.9199], ["O", 0.6718, 0.3389, 0.649], ["O", 0.6989, 0.4392, 0.7702], ["O", 0.488, 0.9784, 0.9668], ["O", 0.3112, 0.6549, 0.9618], ["O", 0.9291, 0.4819, 0.8068], ["Ga", 0.8341, 0.3657, 0.7713], ["O", 0.1838, 0.3557, 0.6496], ["O", 0.5377, 0.9255, 0.7452], ["Ga", 0.7697, 0.0914, 0.8065], ["O", 0.9868, 0.4818, 0.9661], ["O", 0.8955, 0.3589, 0.8681], ["O", 0.3393, 0.8503, 0.6932], ["O", 0.4802, 0.4762, 0.6491], ["O", 0.6614, 0.8519, 0.6473], ["O", 0.8268, 0.1645, 0.962], ["Ga", 0.3592, 0.8858, 0.735], ["Ga", 0.099, 0.6482, 0.8186], ["O", 0.7934, 0.9626, 0.7513], ["O", 0.3518, 0.1545, 0.9628], ["O", 0.8413, 0.1694, 0.6476], ["O", 0.8984, 0.221, 0.7772], ["O", 0.7008, 0.4645, 0.9096], ["O", 0.1875, 0.4856, 0.8686], ["O", 0.9139, 0.7556, 0.7495], ["O", 0.2704, 0.6472, 0.8135], ["O", 0.2807, 0.999, 0.7465], ["O", 0.0982, 0.1318, 0.7369], ["Ga", 0.0025, 0.3009, 0.9422], ["O", 0.1655, 0.9917, 0.6916], ["Ga", 0.3379, 0.5563, 0.8435], ["Ga", 0.3459, 0.9986, 0.9428], ["Ga", 0.8285, 0.0154, 0.6734], ["O", 0.0214, 0.9297, 0.8542], ["O", 0.1739, 0.8384, 0.647], ["La", 0.7171, 0.8154, 0.8666], ["Ga", 0.2637, 0.1323, 0.7218], ["Ga", 0.9517, 0.9394, 0.7459], ["O", 0.7335, 0.9582, 0.9099], ["Ga", 0.6412, 0.9993, 0.9409], ["O", 0.0223, 0.5229, 0.6473], ["O", 0.4175, 0.317, 0.9104], ["O", 0.4594, 0.9726, 0.8512], ["O", 0.3988, 0.9567, 0.7963]]}, "definitions": "The barrier for holes is the channel's valence edge less the insulator's, and that for electrons is the insulator's conduction edge less the channel's. By our own rule, the glass's valence edge passes over one filled level for every 20 anions, which in oxides usually puts it 0.2 to 0.7 eV under the highest, and with nitrogen can put it further. Its conduction edge passes over up to as many empty levels that are spread over fewer than ten atoms.", "run_times": ["r²SCAN and HSE06 on the channel's crystal (8 atoms): 8 s on 16 vCPUs (Intel Xeon).", "melt, quench and vibrations of the glass with PET-MAD, 6 runs (120 atoms): 1,755 to 3,401 s each on 4 vCPUs (AMD EPYC, Intel Xeon).", "r²SCAN relaxation of the glass in the DFT code, 6 runs (120 atoms): 153 to 1,069 s each on 16 vCPUs (AMD EPYC, Intel Xeon).", "levels of the glass in the DFT code, once with HSE06 and twice with dielectric-dependent PBE0, 6 runs (120 atoms): 466 to 1,657 s each on 16 vCPUs (AMD EPYC, Intel Xeon).", "melt and quench of the insulator on the channel with PET-MAD, 10 runs (290 atoms): 1,065 to 2,016 s each on 16 vCPUs (AMD EPYC).", "r²SCAN relaxation of the stack in the DFT code, 10 runs (386 atoms): 234 to 537 s each on 16 vCPUs (Intel Xeon)."]}